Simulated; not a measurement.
{"formula": "BiCrIrO6", "space_group": "P4_2nm", "property": "electric field gradients and quadrupole couplings", "method": {"name": "r²SCAN+U (U = 1 eV on Cr)", "program": "dft", "known_error": "These runs use the DFT code's usual PAW data, as the ground state did."}, "notes": ["Spin–orbit coupling is left out, which can move the gradients at and beside Bi and Ir. In our tests it moved some heavy elements' by next to nothing, and Bi's in Bi₂Se₃ by over half.", "The gradients are those of the magnetic state, whose order, uneven filling of the orbitals or slight distortion can give a site a gradient or an asymmetry that the structure's symmetry forbids. Where it makes a site's atoms differ, the largest is given. An NQR line leaves out the hyperfine field of that order, which would split it.", "The gradient at Ir depends on how its open d shell is filled, which spin–orbit coupling, left out here, can change. In our tests on four salts of Fe with nearly degenerate d orbitals, the splittings were mostly 1.6 to 3 times too large.", "The remaining notes are on the crystal's structure and ground state.", "The magnetic orders were compared without spin–orbit coupling, which is strong on Ir, and can change which is lowest.", "r²SCAN+U can choose the wrong magnetic order, or give one to a crystal that really has none."], "caution": "Some of these results are doubtful; see the notes after them.", "values": {"sites": {"Bi": {"Vzz_1e21_V_per_m2": 19.2, "asymmetry": 0.13, "Vzz_axis": "at right angles to c", "isotope": "209Bi", "quadrupole_coupling_size_MHz": 196, "highest_NQR_line_MHz": 32.6}, "Cr": {"Vzz_1e21_V_per_m2": 0.95, "asymmetry": 0.03, "isotope": "53Cr", "quadrupole_coupling_size_MHz": 3.44, "highest_NQR_line_MHz": 1.72}, "Ir": {"Vzz_1e21_V_per_m2": -22.5, "asymmetry": 0.88, "isotope": "191Ir", "quadrupole_coupling_size_MHz": 444, "highest_NQR_line_MHz": 249}, "O1": {"Vzz_1e21_V_per_m2": -9.96, "asymmetry": 0.58, "isotope": "17O", "quadrupole_coupling_size_MHz": 6.16, "highest_NQR_line_MHz": 1.75}, "O2": {"Vzz_1e21_V_per_m2": -13.1, "asymmetry": 0.27, "isotope": "17O", "quadrupole_coupling_size_MHz": 8.11, "highest_NQR_line_MHz": 2.4}, "O3": {"Vzz_1e21_V_per_m2": -9.75, "asymmetry": 0.67, "isotope": "17O", "quadrupole_coupling_size_MHz": 6.04, "highest_NQR_line_MHz": 1.69}}}, "structure": {"cell": {"a": 4.664, "c": 9.565}, "sites": [["Bi", "2a", 0, 0, 0], ["Cr", "2a", 0, 0, 0.3324], ["Ir", "2a", 0, 0, 0.6674], ["O", "4c", 0.1778, 0.1778, 0.498], ["O", "4c", 0.1986, 0.1986, 0.8223], ["O", "4c", 0.2035, 0.2035, 0.1775]], "relaxed_in": "r²SCAN+U (U = 1 eV on Cr)", "starting_structure": "a calculated one from the Alexandria database"}, "ground_state": {"method": "r²SCAN+U", "program": "dft", "energy_above_hull_meV_per_atom": 101, "magnetic_order": "ferrimagnetic"}, "notes_on_the_results": {"notes": ["The gradients are for atoms at rest. Vzz is the tensor's principal value of largest size. A coupling is the size of eQVzz/h, for the isotope's tabulated quadrupole moment Q (Stone, IAEA, INDC(NDS)-0833, 2021, and for Bi arXiv:2503.19488). A site's number counts its element's sites in the structure's order.", "Among the atoms of Bi, Vzz lies along 2 different directions.", "By Löwdin's projections in the DFT code, Bi's p orbital along the axis of Vzz holds 0.53 electrons, and the two across it 0.55 each on average. These counts move charge from anions to cations, so they compare only between sites with like neighbours, and to about 0.03 electron. In our tests an imbalance of under 0.2 electron followed the gradient poorly.", "The gradient at Ir is less sure than the known error says.", "At Cr, Ir, O1, O2 and O3, a coarser mesh of k-points may change the gradient by up to a quarter, or by 0.04 × 10²¹ V/m² where it is small.", "Where the asymmetry is near 1, Vzz's sign and axis say little.", "The remaining notes are on the crystal's structure and ground state.", "The electrons with a U may settle in several states, and this is the lowest that a search found in this cell.", "The crystal comes out as a metal with its U, which suits insulators: a U favours moments, and an order of charges or orbitals that would open a gap can be missed."]}, "run_times": {"this_property": ["r²SCAN+U single point with electric field gradients (18 atoms, 968 k-points, spin-polarised): 2.9 min on 4 vCPUs (Intel Xeon).", "r²SCAN+U single point with electric field gradients on a coarser k-mesh as a check (18 atoms, 432 k-points, spin-polarised): 3.9 min on 4 vCPUs (Intel Xeon).", "r²SCAN+U single point (18 atoms, 486 k-points, spin-polarised): 56 s on 16 vCPUs (AMD EPYC).", "Together these used 42 vCPU-minutes."]}}